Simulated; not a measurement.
{"formula": "GdY7O12", "space_group": "I2_12_12_1", "property": "electronic permittivity and Born charges", "method": {"name": "HSE06 perturbation theory, with the ions held, on the structure from r²SCAN, in its magnetic order", "program": "dft", "known_error": "In our tests of HSE06 on 15 magnetic insulators, beside four in which it gave no value or didn't finish, the electronic permittivity was typically 6% from the measured one, and no crystal's mean error was much over 10%, except in two compounds of Eu, whose values were 20 and 51% too high."}, "notes": ["The indices and the reflectance, at normal incidence, hold well below the gap and above the vibrations, and the polarisability is by Clausius and Mossotti's relation.", "Tensors have x along a and y in the plane of a and b, and a Born tensor is that of the atom at its site's listed position, with a row for each direction of the field. An element's sites are numbered in the structure's order.", "The structure's stability wasn't tested in HSE06.", "The remaining notes are on the crystal's structure and ground state.", "The gap in r²SCAN is typically 20 to 30% too narrow, by our tests.", "r²SCAN can choose the wrong magnetic order, or give one to a crystal that really has none."], "caution": "The crystal's structure or ground state is in some doubt; see the notes after the results.", "values": {"electronic_permittivity": 3.53, "refractive_index": 1.88, "principal_refractive_indices": [1.879, 1.88, 1.88], "birefringence": 0.0, "reflectance_below_the_gap": 0.093, "electronic_polarisability_Å3_per_formula_unit": 32.9, "electronic_permittivity_tensor": [[3.53, 0, 0], [0, 3.53, 0], [0, 0, 3.53]], "born_charges_e": [{"site": "Gd", "mean": 3.68, "tensor": [[3.58, 0.36, 0], [0.41, 3.92, 0], [0, 0, 3.54]]}, {"site": "Y1", "mean": 3.6, "tensor": [[3.47, 0, 0], [0, 3.5, -0.35], [0, -0.37, 3.83]]}, {"site": "Y2", "mean": 3.6, "tensor": [[3.48, 0, 0], [0, 3.54, 0.32], [0, 0.37, 3.79]]}, {"site": "Y3", "mean": 3.6, "tensor": [[3.83, 0, -0.4], [0, 3.43, 0], [-0.35, 0, 3.52]]}, {"site": "Y4", "mean": 3.6, "tensor": [[3.83, 0, 0.34], [0, 3.45, 0], [0.29, 0, 3.52]]}, {"site": "Y5", "mean": 3.59, "tensor": [[3.51, -0.32, 0], [-0.36, 3.82, 0], [0, 0, 3.45]]}, {"site": "Y6", "mean": 3.73, "tensor": [[3.71, 0.46, 0.4], [0.42, 3.74, -0.45], [0.46, -0.4, 3.74]]}, {"site": "O1", "mean": -2.42, "tensor": [[-2.32, 0.03, -0.21], [0.05, -2.27, 0.24], [-0.17, 0.16, -2.66]]}, {"site": "O2", "mean": -2.44, "tensor": [[-2.33, -0.03, -0.25], [-0.07, -2.3, -0.29], [-0.22, -0.2, -2.7]]}, {"site": "O3", "mean": -2.42, "tensor": [[-2.66, -0.18, -0.18], [-0.22, -2.33, -0.02], [-0.26, -0.05, -2.28]]}, {"site": "O4", "mean": -2.43, "tensor": [[-2.67, 0.2, -0.14], [0.24, -2.35, 0], [-0.23, 0.03, -2.27]]}, {"site": "O5", "mean": -2.42, "tensor": [[-2.27, -0.25, 0.05], [-0.16, -2.65, 0.17], [0.02, 0.21, -2.32]]}, {"site": "O6", "mean": -2.43, "tensor": [[-2.3, 0.21, 0.09], [0.12, -2.67, -0.15], [0.06, -0.2, -2.33]]}]}, "structure": {"cell": {"a": 10.63, "b": 10.633, "c": 10.639}, "sites": [["Gd", "4c", 0, 0.25, 0.2181], ["Y", "4a", 0.2832, 0, 0.25], ["Y", "4a", 0.7816, 0, 0.25], ["Y", "4b", 0.25, 0.2167, 0], ["Y", "4b", 0.25, 0.7176, 0], ["Y", "4c", 0, 0.25, 0.7174], ["Y", "8d", 0.0007, 0.4998, 0.9988], ["O", "8d", 0.0982, 0.1408, 0.8698], ["O", "8d", 0.0996, 0.3608, 0.3718], ["O", "8d", 0.1297, 0.4012, 0.6414], ["O", "8d", 0.1307, 0.0963, 0.139], ["O", "8d", 0.1404, 0.13, 0.5985], ["O", "8d", 0.1423, 0.3706, 0.0979]], "relaxed_in": "r²SCAN", "starting_structure": "a guess, made by putting other elements into another crystal's structure, and relaxing or resizing it with learned potentials"}, "ground_state": {"method": "r²SCAN", "program": "dft", "energy_above_hull_meV_per_atom": 1, "magnetic_order": "ferromagnetic", "kind_of_order_is_decided_in_this_method": false}, "notes_on_the_results": {"notes": ["The remaining notes are on the crystal's structure and ground state.", "The magnetic order is undecided, since the lowest states are too close to rank with confidence.", "The gap depends on the order: in r²SCAN and on the same k-points, another state, with opposed spins and no net moment, has a gap that is 0.08 eV wider."]}, "run_times": {"this_property": ["HSE06 single point (40 atoms, 4 k-points, spin-polarised): 69 s on 16 vCPUs (AMD EPYC).", "HSE06 DFPT permittivity and Born charges with their ground state (40 atoms, 4 k-points, spin-polarised): 20 min on 32 vCPUs (AMD EPYC).", "Together these used 11 vCPU-hours."]}}